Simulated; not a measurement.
{"formula": "Sr2NiSn2", "space_group": "C2/m", "property": "electric field gradients and quadrupole couplings", "method": {"name": "r²SCAN", "program": "our DFT code", "known_error": "In our tests on 74 crystals, 83 quadrupole couplings of various elements lay typically 10% from the measured ones, and within 25% four times in five, though small ones can be far off."}, "notes": ["The gradients are for atoms at rest. Vzz is the tensor's principal value of largest size. A coupling is the size of eQVzz/h, for the isotope's tabulated quadrupole moment Q (Stone, IAEA, INDC(NDS)-0833, 2021). A site's number counts its element's sites in the structure's order.", "Spin–orbit coupling is left out, which can move the gradients at and beside Sn. In our tests it moved some heavy elements' by next to nothing, and Bi's in Bi₂Se₃ by over half.", "The gradient at Ni is less sure than the known error says. In our repeats of gradients over 0.3 × 10²¹ V/m² that passed our other checks, our DFT code's and VASP's sizes differed by over a quarter at 17 of 48 sites of Ni and 12 of 44 of Ir, against 4% of all others."], "caution": "Some of these results are doubtful; see the notes after them.", "values": {"sites": {"Sr1": {"Vzz_1e21_V_per_m2": 2.39, "asymmetry": 0.68, "isotope": "87Sr", "quadrupole_coupling_size_MHz": 17.6, "highest_NQR_line_MHz": 2.83}, "Sr2": {"Vzz_1e21_V_per_m2": -1.79, "asymmetry": 0.98, "isotope": "87Sr", "quadrupole_coupling_size_MHz": 13.2, "highest_NQR_line_MHz": 2.02}, "Ni": {"Vzz_1e21_V_per_m2": 1.01, "asymmetry": 0.34, "Vzz_axis": "at 89° to its shortest bond (to Sn)", "isotope": "61Ni", "quadrupole_coupling_size_MHz": 3.96, "highest_NQR_line_MHz": 2.02}, "Sn1": {"Vzz_1e21_V_per_m2": 15.5, "asymmetry": 0.41}, "Sn2": {"Vzz_1e21_V_per_m2": 15.2, "asymmetry": 0.03}}}, "structure": {"cell": {"a": 11.895, "b": 4.64, "c": 11.519, "beta": 118.14}, "sites": [["Sr", "4i", 0.0038, 0, 0.1639], ["Sr", "4i", 0.1883, 0, 0.6102], ["Ni", "4i", 0.2858, 0, 0.1514], ["Sn", "4i", 0.3189, 0, 0.9382], ["Sn", "4i", 0.4934, 0, 0.628]], "relaxed_in": "r²SCAN", "starting_structure": "a calculated one from the Alexandria database"}, "ground_state": {"method": "r²SCAN", "program": "our DFT code", "energy_above_hull_meV_per_atom": 85, "magnetic_order": "none"}, "notes_on_the_results": {"notes": ["By Löwdin's projections, Ni's d orbitals hold 8.92 electrons, and dxy + dx²−y² − (dxz + dyz)/2 − dz² is −0.05, with z along the axis of Vzz. These counts move charge from anions to cations, so they compare only between sites with like neighbours, and to about 0.03 electron. A positive imbalance makes Vzz more positive, but uneven p orbitals, which aren't counted, often outweigh it.", "At Sr1, Sr2, Sn1 and Sn2, a coarser mesh of k-points may change the gradient by up to a quarter, or by 0.04 × 10²¹ V/m² where it is small.", "Where the asymmetry is near 1, Vzz's sign and axis say little."]}, "run_times": {"this_property": ["Our DFT code, r²SCAN single point with electric field gradients, 2 runs (10 atoms): 29 s (800 k-points) and 47 s (1,512 k-points) on 16 vCPUs (AMD EPYC).", "Our DFT code, r²SCAN single point (10 atoms, 384 k-points): 26 s on 16 vCPUs (AMD EPYC).", "Together these used 27 vCPU-minutes."]}}